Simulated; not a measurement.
{"formula": "Ba2AuZn", "space_group": "Amm2", "property": "Mössbauer parameters", "of": {"nucleus": "197Au"}, "method": {"name": "r²SCAN", "program": "dft", "known_error": "Those of linear gold(I) were 11 to 38% too small, and those of square-planar gold(III) up to 1.9 mm/s off, most of all where the measured one is near zero."}, "notes": ["Spin–orbit coupling is left out, which can move the gradients at and beside Au. In our tests it moved some heavy elements' by next to nothing, and Bi's in Bi₂Se₃ by over half.", "Where the asymmetry is near 1, the signs and Vzz's axis say little.", "The line was fitted to shifts from −1.47 to +2.45 mm/s, so one outside that range may be further off."], "caution": "The crystal's structure or ground state is in some doubt; see the notes after the results.", "structure": {"cell": {"a": 4.761, "b": 4.761, "c": 12.207}, "sites": [["Ba", "2a", 0, 0, 0], ["Ba", "2b", 0.5, 0, 0.2821], ["Au", "2a", 0, 0, 0.6974], ["Zn", "2b", 0.5, 0, 0.5847]], "relaxed_in": "r²SCAN", "starting_structure": "a calculated one from the Alexandria database"}, "values": {"sites": {"Au": {"isomer_shift_mm_per_s": null, "quadrupole_splitting_mm_per_s": -2.17, "Vzz_1e21_V_per_m2": -17.9, "asymmetry": 0.96, "Vzz_axis": "along a"}}}, "ground_state": {"method": "r²SCAN", "program": "dft", "energy_above_hull_meV_per_atom": 18, "magnetic_order": "none"}, "notes_on_the_results": {"notes": ["The parameters are for atoms at rest. Velocities are for the γ ray of 77.3 keV. The splitting has the sign of eQVzz, for the ground level's tabulated quadrupole moment Q of +547 mb (Stone, IAEA, INDC(NDS)-0833, 2021).", "At Au the isomer shift comes out as +6.23 mm/s.", "By Löwdin's projections in the DFT code, Au's d orbitals hold 9.72 electrons, and dxy + dx²−y² − (dxz + dyz)/2 − dz² is 0.00, with z along the axis of Vzz. These counts move charge from anions to cations, so they compare only between sites with like neighbours, and to about 0.03 electron. A positive imbalance makes Vzz more positive, but uneven p orbitals, which aren't counted, often outweigh it.", "The isomer shift is against a source in Pt, from the density at the nucleus by a straight line that is fitted to the measured shifts of 12 sites. It misses those by nearly a fifth of their range, so the shift isn't given as a value.", "The remaining notes are on the crystal's structure and ground state.", "Another structure of this formula, one from Alexandria in space group R3m, lies 12 meV per atom below the crystal."]}, "run_times": {"this_property": ["r²SCAN single point with electric field gradients (4 atoms, 7,776 k-points): 1.8 min on 16 vCPUs (Intel Xeon).", "r²SCAN single point with electric field gradients on a coarser k-mesh as a check (4 atoms, 2,880 k-points): 1.9 min on 4 vCPUs (Intel Xeon).", "r²SCAN single point (4 atoms, 1,512 k-points): 53 s on 4 vCPUs (AMD EPYC).", "Together these used 39 vCPU-minutes."]}}